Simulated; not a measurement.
{"formula": "W3FeB4", "space_group": "Pmm2", "property": "orbital make-up of the electronic states", "method": {"name": "r²SCAN, with Löwdin's projections of the states", "program": "our DFT code", "known_error": "In our tests on 61 crystals, our DFT code and VASP agreed within 0.05 eV on a centre and 1 point on a share nine times in ten, but another choice of orbitals often changes a share by 10 to 60% of itself, and typically moves a centre by 0.1 eV, or by 0.3 for an early metal's d and 0.7 for a metal's p."}, "notes": ["Our DFT code projects the states on free atoms' orbitals, made orthogonal by Löwdin's method, and our own script averages over energy, so counts and shares are approximate.", "A shell's centre is the mean energy of the middle 80% of its filled states, over all its element's atoms, and its marks are the means around their 10% and 90% points. Its count includes its share of the bonds, so a formally empty shell has one too.", "Energies are from the Fermi level, and states are counted down to −12 eV, or −17 for W 5d and B 2p. A shell may have gaps between its marks, so its centre is a mean and needn't be a level. Weight in a distant band can pull a mark far out, and the centre too.", "Densities of states are of both spins, and are converged to about 5%, except beside narrow peaks and in dips. Those at the Fermi level are averaged over about 0.1 eV, so beside a steep edge they take in its tail.", "The rest of the states lies in shells that aren't named, such as most elements' outer s, or in no orbital, as between the atoms. Most metals' empty p shells aren't projected on, so their neighbours' counts and shares take in part of that weight.", "These states are calculated without spin–orbit coupling, which would split W 5d.", "The remaining notes are on the crystal's structure and ground state.", "r²SCAN puts the magnetic metals Cr, Fe and Co too low in energy beside many of their compounds, so one that has been made can seem unstable, most of all where that element is among its competing phases.", "r²SCAN can give a metal moments that are too large, or that the real one lacks, and can choose the wrong order."], "values": {"filled_shells": {"W 5d": {"electrons_per_atom": 5.0, "centre_eV": -4.26, "lower_mark_eV": -8.5, "upper_mark_eV": -1.0}, "Fe 3d": {"electrons_per_atom": 6.6, "centre_eV": -3.35, "lower_mark_eV": -5.8, "upper_mark_eV": -0.9}, "B 2p": {"electrons_per_atom": 2.6, "centre_eV": -5.98, "lower_mark_eV": -10.4, "upper_mark_eV": -2.8}}, "states_at_the_fermi_level_per_eV_per_atom": 0.25, "mean_states_per_eV_per_atom_in_ranges_from_the_fermi_level": {"−1.5 to 0 eV": 0.33, "−0.3 to 0 eV": 0.28, "0 to 0.3 eV": 0.29, "0 to 1.5 eV": 0.47}, "shares_at_the_fermi_level_percent": {"W 5d": 49, "Fe 3d": 36, "B 2p": 12, "the rest": 4}, "states_at_the_fermi_level_per_eV_per_atom_of_its_element": {"W 5d": 0.32, "Fe 3d": 0.72, "B 2p": 0.057}}, "structure": {"cell": {"a": 3.057, "b": 3.142, "c": 8.255}, "sites": [["W", "1a", 0, 0, 0], ["W", "1b", 0, 0.5, 0.4883], ["W", "1c", 0.5, 0, 0.7021], ["Fe", "1d", 0.5, 0.5, 0.209], ["B", "1a", 0, 0, 0.2765], ["B", "1b", 0, 0.5, 0.792], ["B", "1c", 0.5, 0, 0.3999], ["B", "1d", 0.5, 0.5, 0.9176]], "relaxed_in": "r²SCAN", "starting_structure": "a guess, made by putting other elements into another crystal's structure, and relaxing or resizing it with learned potentials"}, "ground_state": {"method": "r²SCAN", "program": "our DFT code", "energy_above_hull_meV_per_atom": 48, "magnetic_order": "antiferromagnetic"}, "notes_on_the_results": {"notes": ["Within 1.5 eV of the Fermi level the density of states, per eV and atom and averaged over about 0.1 eV, is highest (0.60) at +0.80 eV. Within 1.5 eV of the Fermi level it is lowest (0.25) at the Fermi level."]}, "run_times": {"this_property": ["Our DFT code, r²SCAN single point with density of states (16 atoms, 320 k-points, 1,800-point k-mesh for the density of states, spin-polarised): 68 s on 16 vCPUs (AMD EPYC)."]}}